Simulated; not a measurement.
{"formula": "GaHf6N3", "space_group": "P2_1/m", "property": "relaxed structure and formation energy", "method": {"name": "r²SCAN", "program": "dft", "known_error": "On compounds other than oxides and halides in our tests, it missed measured formation enthalpies by 0.06 eV per atom and volumes by 1.6% on average. Its competing phases and elements may have used any of our builds. Put on one zero, their energies agreed within 0.13 meV per atom in nine of ten, but about one magnetic run in fifty ended in another state."}, "notes": ["A learned potential took the relaxation's first steps, and DFT finished it. No distortion of lower symmetry was looked for, except any that an order of spins or orbitals brings, so the crystal may be unstable against one.", "The values with spin–orbit coupling rest on a further run, with no atom moved. All the others leave it out.", "The hull is built from a list of measured and predicted phases of these elements, in the same method. Most of those were relaxed by a learned potential and then loosely by DFT, which in a few left the potential's cell as it was.", "In our tests the cohesive energies of 22 transition metals missed by 0.4 eV per atom on average, and a compound carries its elements' errors in proportion.", "The states at the Fermi level are averaged over about 0.1 eV.", "A label such as Hf1 counts that element's sites, in the structure's order.", "Our list of phases has no other structure of this formula, so none was compared."], "values": {"formation_energy_eV_per_atom": -1.265, "energy_above_hull_meV_per_atom": 104, "cohesive_energy_eV_per_atom": 6.8, "band_gap_eV": 0.0, "states_at_fermi_level_per_eV_per_atom": 0.44, "unenhanced_sommerfeld_coefficient_mJ_per_K2_per_mol_of_atoms": 1.03, "density_g_per_cm3": 12.85, "volume_Å3_per_atom": 15.29, "magnetic_order": "none", "formation_energy_with_spin_orbit_eV_per_atom": -1.266, "band_gap_with_spin_orbit_eV": 0.0, "states_at_fermi_level_with_spin_orbit_per_eV_per_atom": 0.43, "dimensions_of_bonding": 3, "is_polar": false, "nearest_neighbours_Å": {"Hf–N": 2.18, "Ga–Hf": 2.71}, "neighbours": {"Ga": "8 Hf at 2.71 to 3.00 Å and 2 Ga at 3.20 Å", "Hf1": "4 N (2 at 2.20, 1 at 2.33 and 1 at 2.43 Å), 2 Ga at 2.93 Å and 11 Hf at 3.07 to 3.40 Å", "Hf2": "3 N (1 at 2.22 and 2 at 2.24 Å), 1 Ga at 2.84 Å and 11 Hf at 3.07 to 3.34 Å", "Hf3": "3 N (2 at 2.24 and 1 at 2.37 Å) and 12 Hf at 3.08 to 3.21 Å", "Hf4": "3 N (2 at 2.20 and 1 at 2.22 Å), 2 Ga at 2.85 Å and 10 Hf at 3.07 to 3.20 Å", "Hf5": "3 N (2 at 2.31 and 1 at 2.39 Å) and 12 Hf at 3.08 to 3.34 Å", "Hf6": "2 N at 2.18 Å (95° apart), 3 Ga (1 at 2.71 and 2 at 3.00 Å) and 8 Hf at 3.13 to 3.36 Å", "N1 and N3": "6 Hf at 2.18 to 2.43 Å [NHf₆ octahedron, uneven bonds, angles 83 to 96°]", "N2": "6 Hf (2 at 2.20, 2 at 2.22 and 2 at 2.24 Å) [NHf₆ octahedron]"}, "lowest_mixture_of_other_formulas": [{"formula": "Hf3N2", "space_group": "R-3m", "share_of_atoms": 0.5, "formation_energy_eV_per_atom": -1.608, "structure_is_from": "the Materials Project"}, {"formula": "Hf3GaN", "space_group": "Cmcm", "share_of_atoms": 0.5, "formation_energy_eV_per_atom": -1.13, "structure_is_by_analogy": true}], "energy_above_that_mixture_meV_per_atom": 104}, "structure": {"cell": {"a": 10.033, "b": 3.199, "c": 10.057, "beta": 108.67}, "sites": [["Ga", "2e", 0.1136, 0.25, 0.3713], ["Hf", "2e", 0.0451, 0.25, 0.8715], ["Hf", "2e", 0.2574, 0.25, 0.1693], ["Hf", "2e", 0.4507, 0.25, 0.737], ["Hf", "2e", 0.6379, 0.25, 0.5469], ["Hf", "2e", 0.6545, 0.25, 0.0509], ["Hf", "2e", 0.8423, 0.25, 0.3661], ["N", "2e", 0.2351, 0.25, 0.7856], ["N", "2e", 0.4502, 0.25, 0.3561], ["N", "2e", 0.8594, 0.25, 0.9779]], "relaxed_in": "r²SCAN", "before_relaxation": {"source": "a calculated one from the Alexandria database", "space_group": "P2_1/m", "cell": {"a": 10.063, "b": 3.208, "c": 10.112, "beta": 108.61}, "sites": [["Ga", "2e", 0.1131, 0.25, 0.3721], ["Hf", "2e", 0.0458, 0.25, 0.8729], ["Hf", "2e", 0.2568, 0.25, 0.1697], ["Hf", "2e", 0.4512, 0.25, 0.7371], ["Hf", "2e", 0.6375, 0.25, 0.5467], ["Hf", "2e", 0.656, 0.25, 0.051], ["Hf", "2e", 0.841, 0.25, 0.3645], ["N", "2e", 0.2372, 0.25, 0.7872], ["N", "2e", 0.4503, 0.25, 0.3558], ["N", "2e", 0.8587, 0.25, 0.9768]]}}, "notes_on_the_results": {"notes": ["Through its 2 to 4 N, each Hf shares edges with 1 to 5 Hf, and corners with 8 to 13 Hf (Hf–N–Hf 83 to 178°). That count leaves out Ga.", "The formation energy is relative to α-Ga, hcp Hf and N₂ molecules.", "No lower state came from starting with parallel or opposed spins."]}, "run_times": {"relaxation_and_ground_state": ["The learned potential PET-MAD, first guess at the structure, which DFT may not use (20 atoms): 20 s on 4 vCPUs (Intel Xeon).", "r²SCAN single point, 11 runs (20 atoms): from 35 s to 3.5 min (both of those: 108 k-points, spin-polarised, light settings) on 4 vCPUs, summing to 17 min.", "r²SCAN single point, 3 runs (light settings): from 10 s (20 atoms, 120 k-points) to 86 s (40 atoms, 60 k-points, spin-polarised) on 16 vCPUs, summing to 1.9 min.", "r²SCAN relaxation (20 atoms, 140 k-points, 8 steps): 2.1 min on 4 vCPUs (Intel Xeon 6975P-C).", "r²SCAN single point with band energies (20 atoms, 144 k-points, bands at 212 k-points): 2.6 min on 4 vCPUs (Intel Xeon 6975P-C).", "r²SCAN single point with density of states (20 atoms, 81 k-points, 648-point k-mesh for the density of states): 2.4 min on 4 vCPUs (Intel Xeon Platinum 8124M).", "r²SCAN+SOC single point with density of states (20 atoms, 81 k-points, 648-point k-mesh for the density of states): 1.9 min on 16 vCPUs (AMD EPYC).", "Together these used 2.7 vCPU-hours."]}}